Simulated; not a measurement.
{"material": "amorphous B₀.₆Be₀.₄O₁.₃ on 4H-SiC", "family": "amorphous insulators on GaN and silicon carbide", "design": {"channel": "4H-SiC", "host": "B", "guest": "Be", "share": 0.4, "nitrogen": 0}, "what": "one periodic stack of amorphous B₀.₆Be₀.₄O₁.₃ and 4H-SiC(0001), with two interfaces", "formula": "Be23B34C120H24O86Si120", "method": "Quenched from the melt with the learned potential PET-MAD, and partly relaxed in r²SCAN with the channel's inner planes held. The barriers use this stack's line-up, HSE06 edges for the channel, and dielectric-dependent PBE0 edges for the vibrating glass. The channel is two mirrored halves, whose backs are capped with hydrogen and face each other across a gap.", "check_against_measurements": {"summary": "Barriers for holes were compared with 18 photoemission values from three groups, mostly of simple oxides on GaN. A change of insulator within one group's values was 0.63 eV off, against 1.03 eV for predicting no change, but among the metal oxides alone it was hardly better than predicting no change. Barriers for electrons failed the same check (1.6 eV off, no better than no change), and oxynitrides, the interface's own dipole and the other properties are unchecked.", "properties": {"barrier for holes": {"bar": "missed, with an error in a change of 0.63 eV, where 0.5 was allowed and predicting no change gives 1.03", "least_change_taken_as_resolved": "0.65 eV"}}, "failed": {"barrier for electrons": "an error in a change of 1.63 eV, against a bar of 0.50 and 1.60 for predicting no change"}}, "known_limit": "Against 12 measured cases on GaN and SiC, ten of this method's conduction edges were within about 0.8 eV, as often high as low. MgO's was about 3 eV too low, and that of an oxide of Al and Ti 1.5 eV too high. So a change in the barrier for electrons between insulators was no better than predicting none.", "caveats": ["By our own rule, a cell is partly crystallised if its cations' strongest Bragg peak is over half a perfect crystal's. Glassy ones have 0.15 to 0.4 of it, and some lie between.", "The hybrid's gaps of these glasses can miss those of real films by about 2 eV either way. Silica's is 9.9 eV against a measured 8.9 (Afanas'ev and Stesmans, 2000), and MgO's barriers on GaN are 2.3 eV for holes and 0.1 for electrons, against a measured 1.2 and 2.8 (Supardan and colleagues, 2019)."], "quench_ps": 13.8, "partly_crystallised": false, "strongest_bragg_peak_of_the_cations": 0.146, "barriers_ev": {"electrons": 1.847, "holes": 4.207}, "r2scan_gap_at_one_k_point_ev": 2.639, "largest_force_left_ev_angstrom": 0.058, "structure_from_learned_potential": {"lattice_angstrom": [[9.228, 5.328, 0.0], [-9.228, 5.328, 0.0], [0.0, 0.0, 46.254]], "sites_fractional": [["Si", 0.9967, 0.502, 0.5907], ["Si", 0.1681, 0.835, 0.5914], ["Si", 0.9995, 0.0071, 0.592], ["Si", 0.157, 0.3271, 0.5935], ["Si", 0.3289, 0.6728, 0.5919], ["Si", 0.3321, 0.1712, 0.5928], ["Si", 0.4975, 0.5049, 0.5944], ["Si", 0.664, 0.8386, 0.5915], ["Si", 0.5054, 0.0029, 0.5921], ["Si", 0.6637, 0.3363, 0.593], ["Si", 0.8321, 0.6696, 0.5912], ["Si", 0.8308, 0.1737, 0.5916], ["C", 0.1634, 0.6681, 0.5774], ["C", 0.3361, 0.0036, 0.5798], ["C", 0.166, 0.169, 0.5781], ["C", 0.3277, 0.5007, 0.5816], ["C", 0.4972, 0.8343, 0.5776], ["C", 0.4985, 0.3394, 0.5795], ["C", 0.6639, 0.6697, 0.5795], ["C", 0.8319, 0.0042, 0.5784], ["C", 0.6643, 0.1709, 0.5781], ["C", 0.8304, 0.5021, 0.5783], ["C", 0.0011, 0.8384, 0.5796], ["C", 0.9992, 0.3367, 0.5781], ["Si", 0.1662, 0.6667, 0.5374], ["Si", 0.3343, 0.0009, 0.5384], ["Si", 0.1666, 0.1672, 0.5379], ["Si", 0.3321, 0.4995, 0.539], ["Si", 0.4995, 0.8336, 0.5376], ["Si", 0.4997, 0.3347, 0.5386], ["Si", 0.6656, 0.6667, 0.5383], ["Si", 0.8331, 0.0008, 0.538], ["Si", 0.666, 0.1673, 0.5379], ["Si", 0.8324, 0.4999, 0.5378], ["Si", 0.0004, 0.8345, 0.5382], ["Si", 0.0001, 0.3337, 0.5378], ["C", 0.1667, 0.5, 0.5245], ["C", 0.3333, 0.8333, 0.5245], ["C", 0.1667, 1.0, 0.5245], ["C", 0.3333, 0.3333, 0.5245], ["C", 0.5, 0.6667, 0.5245], ["C", 0.5, 0.1667, 0.5245], ["C", 0.6667, 0.5, 0.5245], ["C", 0.8333, 0.8333, 0.5245], ["C", 0.6667, 1.0, 0.5245], ["C", 0.8333, 0.3333, 0.5245], ["C", 0.0, 0.6667, 0.5245], ["C", 0.0, 0.1667, 0.5245], ["Si", 0.1667, 0.5, 0.4836], ["Si", 0.3333, 0.8333, 0.4836], ["Si", 0.1667, 1.0, 0.4836], ["Si", 0.3333, 0.3333, 0.4836], ["Si", 0.5, 0.6667, 0.4836], ["Si", 0.5, 0.1667, 0.4836], ["Si", 0.6667, 0.5, 0.4836], ["Si", 0.8333, 0.8333, 0.4836], ["Si", 0.6667, 1.0, 0.4836], ["Si", 0.8333, 0.3333, 0.4836], ["Si", 0.0, 0.6667, 0.4836], ["Si", 0.0, 0.1667, 0.4836], ["C", 0.1667, 0.6667, 0.47], ["C", 0.3333, 0.0, 0.47], ["C", 0.1667, 0.1667, 0.47], ["C", 0.3333, 0.5, 0.47], ["C", 0.5, 0.8333, 0.47], ["C", 0.5, 0.3333, 0.47], ["C", 0.6667, 0.6667, 0.47], ["C", 0.8333, 0.0, 0.47], ["C", 0.6667, 0.1667, 0.47], ["C", 0.8333, 0.5, 0.47], ["C", 0.0, 0.8333, 0.47], ["C", 0.0, 0.3333, 0.47], ["Si", 0.1667, 0.6667, 0.4292], ["Si", 0.3333, 0.0, 0.4292], ["Si", 0.1667, 0.1667, 0.4292], ["Si", 0.3333, 0.5, 0.4292], ["Si", 0.5, 0.8333, 0.4292], ["Si", 0.5, 0.3333, 0.4292], ["Si", 0.6667, 0.6667, 0.4292], ["Si", 0.8333, 0.0, 0.4292], ["Si", 0.6667, 0.1667, 0.4292], ["Si", 0.8333, 0.5, 0.4292], ["Si", 0.0, 0.8333, 0.4292], ["Si", 0.0, 0.3333, 0.4292], ["C", 1.0, 0.5, 0.4157], ["C", 0.1667, 0.8333, 0.4157], ["C", 0.0, 0.0, 0.4157], ["C", 0.1667, 0.3333, 0.4157], ["C", 0.3333, 0.6667, 0.4157], ["C", 0.3333, 0.1667, 0.4157], ["C", 0.5, 0.5, 0.4157], ["C", 0.6667, 0.8333, 0.4157], ["C", 0.5, 1.0, 0.4157], ["C", 0.6667, 0.3333, 0.4157], ["C", 0.8333, 0.6667, 0.4157], ["C", 0.8333, 0.1667, 0.4157], ["Si", 1.0, 0.5, 0.3747], ["Si", 0.1667, 0.8333, 0.3747], ["Si", 0.0, 0.0, 0.3747], ["Si", 0.1667, 0.3333, 0.3747], ["Si", 0.3333, 0.6667, 0.3747], ["Si", 0.3333, 0.1667, 0.3747], ["Si", 0.5, 0.5, 0.3747], ["Si", 0.6667, 0.8333, 0.3747], ["Si", 0.5, 1.0, 0.3747], ["Si", 0.6667, 0.3333, 0.3747], ["Si", 0.8333, 0.6667, 0.3747], ["Si", 0.8333, 0.1667, 0.3747], ["C", 0.1667, 0.6667, 0.3611], ["C", 0.3333, 0.0, 0.3611], ["C", 0.1667, 0.1667, 0.3611], ["C", 0.3333, 0.5, 0.3611], ["C", 0.5, 0.8333, 0.3611], ["C", 0.5, 0.3333, 0.3611], ["C", 0.6667, 0.6667, 0.3611], ["C", 0.8333, 0.0, 0.3611], ["C", 0.6667, 0.1667, 0.3611], ["C", 0.8333, 0.5, 0.3611], ["C", 0.0, 0.8333, 0.3611], ["C", 0.0, 0.3333, 0.3611], ["H", 0.1667, 0.6667, 0.338], ["H", 0.3333, 0.0, 0.338], ["H", 0.1667, 0.1667, 0.338], ["H", 0.3333, 0.5, 0.338], ["H", 0.5, 0.8333, 0.338], ["H", 0.5, 0.3333, 0.338], ["H", 0.6667, 0.6667, 0.338], ["H", 0.8333, 0.0, 0.338], ["H", 0.6667, 0.1667, 0.338], ["H", 0.8333, 0.5, 0.338], ["H", 0.0, 0.8333, 0.338], ["H", 0.0, 0.3333, 0.338], ["Si", 0.0018, 0.5045, 0.0018], ["Si", 0.1706, 0.8366, 0.0009], ["Si", 0.9982, 0.9965, 0.9996], ["Si", 0.1717, 0.3347, 0.0003], ["Si", 0.331, 0.6668, 0.0012], ["Si", 0.3315, 0.1608, 0.9983], ["Si", 0.4973, 0.4974, 0.9999], ["Si", 0.6638, 0.8349, 0.9992], ["Si", 0.5003, 0.006, 0.0011], ["Si", 0.6704, 0.3344, 0.9988], ["Si", 0.8376, 0.6724, 0.0], ["Si", 0.8323, 0.1728, 0.9982], ["C", 0.1675, 0.6685, 0.0149], ["C", 0.3332, 0.0002, 0.015], ["C", 0.1655, 0.165, 0.0126], ["C", 0.3346, 0.5021, 0.0143], ["C", 0.4982, 0.8343, 0.0131], ["C", 0.5003, 0.332, 0.012], ["C", 0.6659, 0.6671, 0.0124], ["C", 0.8324, 0.0028, 0.0121], ["C", 0.6686, 0.1695, 0.0145], ["C", 0.8331, 0.5031, 0.0134], ["C", 0.0025, 0.8349, 0.0144], ["C", 0.0027, 0.335, 0.0126], ["Si", 0.1669, 0.6672, 0.0551], ["Si", 0.3332, 0.0003, 0.0548], ["Si", 0.1663, 0.1659, 0.0539], ["Si", 0.3335, 0.5004, 0.0548], ["Si", 0.4997, 0.8336, 0.0543], ["Si", 0.5001, 0.3326, 0.0536], ["Si", 0.6664, 0.6667, 0.0539], ["Si", 0.833, 0.0009, 0.0536], ["Si", 0.6671, 0.1673, 0.0545], ["Si", 0.8328, 0.5005, 0.0543], ["Si", 0.0007, 0.8337, 0.0547], ["Si", 0.0002, 0.333, 0.0541], ["C", 0.1667, 0.5, 0.0679], ["C", 0.3333, 0.8333, 0.0679], ["C", 0.1667, 1.0, 0.0679], ["C", 0.3333, 0.3333, 0.0679], ["C", 0.5, 0.6667, 0.0679], ["C", 0.5, 0.1667, 0.0679], ["C", 0.6667, 0.5, 0.0679], ["C", 0.8333, 0.8333, 0.0679], ["C", 0.6667, 1.0, 0.0679], ["C", 0.8333, 0.3333, 0.0679], ["C", 0.0, 0.6667, 0.0679], ["C", 0.0, 0.1667, 0.0679], ["Si", 0.1667, 0.5, 0.1089], ["Si", 0.3333, 0.8333, 0.1089], ["Si", 0.1667, 1.0, 0.1089], ["Si", 0.3333, 0.3333, 0.1089], ["Si", 0.5, 0.6667, 0.1089], ["Si", 0.5, 0.1667, 0.1089], ["Si", 0.6667, 0.5, 0.1089], ["Si", 0.8333, 0.8333, 0.1089], ["Si", 0.6667, 1.0, 0.1089], ["Si", 0.8333, 0.3333, 0.1089], ["Si", 0.0, 0.6667, 0.1089], ["Si", 0.0, 0.1667, 0.1089], ["C", 0.1667, 0.6667, 0.1225], ["C", 0.3333, 0.0, 0.1225], ["C", 0.1667, 0.1667, 0.1225], ["C", 0.3333, 0.5, 0.1225], ["C", 0.5, 0.8333, 0.1225], ["C", 0.5, 0.3333, 0.1225], ["C", 0.6667, 0.6667, 0.1225], ["C", 0.8333, 0.0, 0.1225], ["C", 0.6667, 0.1667, 0.1225], ["C", 0.8333, 0.5, 0.1225], ["C", 0.0, 0.8333, 0.1225], ["C", 0.0, 0.3333, 0.1225], ["Si", 0.1667, 0.6667, 0.1633], ["Si", 0.3333, 0.0, 0.1633], ["Si", 0.1667, 0.1667, 0.1633], ["Si", 0.3333, 0.5, 0.1633], ["Si", 0.5, 0.8333, 0.1633], ["Si", 0.5, 0.3333, 0.1633], ["Si", 0.6667, 0.6667, 0.1633], ["Si", 0.8333, 0.0, 0.1633], ["Si", 0.6667, 0.1667, 0.1633], ["Si", 0.8333, 0.5, 0.1633], ["Si", 0.0, 0.8333, 0.1633], ["Si", 0.0, 0.3333, 0.1633], ["C", 1.0, 0.5, 0.1768], ["C", 0.1667, 0.8333, 0.1768], ["C", 0.0, 0.0, 0.1768], ["C", 0.1667, 0.3333, 0.1768], ["C", 0.3333, 0.6667, 0.1768], ["C", 0.3333, 0.1667, 0.1768], ["C", 0.5, 0.5, 0.1768], ["C", 0.6667, 0.8333, 0.1768], ["C", 0.5, 1.0, 0.1768], ["C", 0.6667, 0.3333, 0.1768], ["C", 0.8333, 0.6667, 0.1768], ["C", 0.8333, 0.1667, 0.1768], ["Si", 1.0, 0.5, 0.2177], ["Si", 0.1667, 0.8333, 0.2177], ["Si", 0.0, 0.0, 0.2177], ["Si", 0.1667, 0.3333, 0.2177], ["Si", 0.3333, 0.6667, 0.2177], ["Si", 0.3333, 0.1667, 0.2177], ["Si", 0.5, 0.5, 0.2177], ["Si", 0.6667, 0.8333, 0.2177], ["Si", 0.5, 1.0, 0.2177], ["Si", 0.6667, 0.3333, 0.2177], ["Si", 0.8333, 0.6667, 0.2177], ["Si", 0.8333, 0.1667, 0.2177], ["C", 0.1667, 0.6667, 0.2314], ["C", 0.3333, 0.0, 0.2314], ["C", 0.1667, 0.1667, 0.2314], ["C", 0.3333, 0.5, 0.2314], ["C", 0.5, 0.8333, 0.2314], ["C", 0.5, 0.3333, 0.2314], ["C", 0.6667, 0.6667, 0.2314], ["C", 0.8333, 0.0, 0.2314], ["C", 0.6667, 0.1667, 0.2314], ["C", 0.8333, 0.5, 0.2314], ["C", 0.0, 0.8333, 0.2314], ["C", 0.0, 0.3333, 0.2314], ["H", 0.1667, 0.6667, 0.2545], ["H", 0.3333, 0.0, 0.2545], ["H", 0.1667, 0.1667, 0.2545], ["H", 0.3333, 0.5, 0.2545], ["H", 0.5, 0.8333, 0.2545], ["H", 0.5, 0.3333, 0.2545], ["H", 0.6667, 0.6667, 0.2545], ["H", 0.8333, 0.0, 0.2545], ["H", 0.6667, 0.1667, 0.2545], ["H", 0.8333, 0.5, 0.2545], ["H", 0.0, 0.8333, 0.2545], ["H", 0.0, 0.3333, 0.2545], ["Be", 0.4726, 0.4831, 0.7534], ["Be", 0.0427, 0.5407, 0.9065], ["O", 0.8496, 0.7008, 0.9647], ["O", 0.5791, 0.4751, 0.8214], ["B", 0.7057, 0.0385, 0.828], ["Be", 0.6547, 0.2811, 0.6569], ["O", 0.5455, 0.1376, 0.752], ["O", 0.3545, 0.1489, 0.7156], ["O", 0.1507, 0.6006, 0.7568], ["B", 0.2216, 0.8354, 0.6882], ["O", 0.3284, 0.5153, 0.9277], ["Be", 0.6804, 0.882, 0.7305], ["O", 0.8038, 0.901, 0.7058], ["O", 0.0967, 0.0469, 0.724], ["O", 0.3183, 0.4966, 0.8254], ["O", 0.3275, 0.1766, 0.6272], ["Be", 0.3499, 0.0176, 0.9497], ["B", 0.0183, 0.4983, 0.7484], ["Be", 0.6375, 0.1911, 0.7805], ["O", 0.5032, 0.6322, 0.676], ["O", 0.8294, 0.1872, 0.6256], ["O", 0.1516, 0.7256, 0.7079], ["O", 0.1852, 0.634, 0.9228], ["B", 0.0745, 0.1709, 0.7292], ["B", 0.4712, 0.9976, 0.8505], ["O", 0.5321, 0.9958, 0.6276], ["B", 0.8302, 0.7919, 0.6988], ["Be", 0.2094, 0.3266, 0.8276], ["O", 0.7314, 0.936, 0.8164], ["O", 0.1032, 0.8229, 0.8597], ["O", 0.502, 0.0288, 0.9664], ["O", 0.3679, 0.3759, 0.6699], ["O", 0.7012, 0.4282, 0.8917], ["Be", 0.8168, 0.3927, 0.7019], ["Be", 0.3931, 0.2597, 0.6536], ["Be", 0.5433, 0.8617, 0.8875], ["Be", 0.43, 0.4465, 0.8108], ["O", 0.8953, 0.4107, 0.9181], ["O", 0.6914, 0.0091, 0.666], ["Be", 0.1417, 0.6742, 0.9547], ["Be", 0.9564, 0.6938, 0.8645], ["B", 0.6252, 0.9531, 0.6402], ["B", 0.4918, 0.6335, 0.7065], ["Be", 0.8207, 0.9965, 0.6786], ["B", 0.2746, 0.7841, 0.64], ["O", 0.3461, 0.9935, 0.8439], ["O", 0.6519, 0.5536, 0.7524], ["O", 0.9211, 0.604, 0.6654], ["O", 0.4937, 0.7403, 0.8641], ["B", 0.0844, 0.5864, 0.6993], ["O", 0.9756, 0.9634, 0.9646], ["O", 0.8329, 0.678, 0.626], ["B", 0.3362, 0.4429, 0.9524], ["B", 0.8942, 0.3063, 0.7858], ["O", 0.1506, 0.9072, 0.8118], ["O", 0.2529, 0.8442, 0.7722], ["O", 0.8603, 0.79, 0.67], ["B", 0.2318, 0.9403, 0.7881], ["Be", 0.4165, 0.1728, 0.7492], ["O", 0.5368, 0.7514, 0.722], ["O", 0.7119, 0.43, 0.7164], ["O", 0.4683, 0.4873, 0.9644], ["B", 0.9976, 0.5431, 0.6532], ["O", 0.3235, 0.7009, 0.627], ["O", 0.7524, 0.7444, 0.7986], ["O", 0.5918, 0.8382, 0.9156], ["O", 0.3661, 0.9998, 0.9173], ["O", 0.9595, 0.5695, 0.8826], ["B", 0.2371, 0.7085, 0.7757], ["B", 0.0256, 0.1566, 0.6409], ["O", 0.4983, 0.5211, 0.63], ["O", 0.9095, 0.4048, 0.7651], ["O", 0.6288, 0.1398, 0.9181], ["O", 0.3212, 0.1328, 0.9644], ["B", 0.4572, 0.1423, 0.696], ["O", 0.8218, 0.6889, 0.7172], ["O", 0.3068, 0.8221, 0.6683], ["B", 0.5091, 0.635, 0.8717], ["O", 0.6605, 0.3403, 0.6276], ["O", 0.5142, 0.0601, 0.7038], ["O", 0.0048, 0.5189, 0.9662], ["O", 0.8046, 0.8291, 0.9281], ["O", 0.0918, 0.5357, 0.6726], ["Be", 0.6472, 0.1571, 0.9507], ["O", 0.1828, 0.823, 0.6268], ["B", 0.7263, 0.552, 0.7276], ["O", 0.0708, 0.2411, 0.8434], ["O", 0.2046, 0.352, 0.965], ["Be", 0.8111, 0.0803, 0.7571], ["B", 0.499, 0.0521, 0.9072], ["Be", 0.6773, 0.5348, 0.8747], ["B", 0.3474, 0.5764, 0.7999], ["B", 0.9572, 0.2408, 0.8317], ["O", 0.4077, 0.3085, 0.7617], ["O", 0.956, 0.1429, 0.6671], ["O", 0.4309, 0.4988, 0.7204], ["O", 0.2927, 0.0801, 0.7757], ["O", 0.1227, 0.2906, 0.6286], ["O", 0.1826, 0.828, 0.9655], ["O", 0.5646, 0.0122, 0.8286], ["O", 0.6105, 0.2851, 0.8003], ["Be", 0.3119, 0.3733, 0.7022], ["B", 0.4564, 0.5141, 0.6583], ["O", 0.8153, 0.1597, 0.8404], ["O", 0.6551, 0.8558, 0.6265], ["O", 0.9871, 0.3362, 0.8078], ["O", 0.5296, 0.5325, 0.8778], ["O", 0.1945, 0.948, 0.6895], ["Be", 0.8586, 0.3699, 0.9515], ["B", 0.1974, 0.9052, 0.8403], ["Be", 0.8238, 0.1858, 0.659], ["O", 0.8223, 0.199, 0.9633], ["O", 0.4961, 0.2203, 0.6717], ["O", 0.6901, 0.0434, 0.7313], ["O", 0.3138, 0.6832, 0.7959], ["B", 0.8808, 0.8318, 0.9523], ["B", 0.2804, 0.6035, 0.9369], ["B", 0.3258, 0.222, 0.7842], ["O", 0.8001, 0.655, 0.8557], ["O", 0.5108, 0.9847, 0.8787], ["B", 0.5847, 0.076, 0.7296], ["O", 0.298, 0.2714, 0.8084], ["O", 0.9707, 0.1583, 0.747], ["O", 0.6505, 0.8334, 0.9644], ["O", 0.1672, 0.2909, 0.7149], ["B", 0.2037, 0.0431, 0.7105], ["O", 0.7845, 0.2964, 0.6753], ["O", 0.985, 0.482, 0.7184], ["B", 0.6591, 0.4221, 0.807], ["B", 0.8333, 0.4577, 0.8971], ["Be", 0.7465, 0.6366, 0.8246], ["O", 0.4273, 0.5414, 0.7818], ["B", 0.8719, 0.6903, 0.6536], ["O", 0.3038, 0.6606, 0.965], ["B", 0.6814, 0.8355, 0.9351], ["Be", 0.7472, 0.6275, 0.7787], ["O", 0.7444, 0.9089, 0.7651], ["O", 0.9998, 0.0298, 0.6272], ["B", 0.7403, 0.8648, 0.7927], ["O", 0.6957, 0.332, 0.9638], ["O", 0.7732, 0.1714, 0.7817], ["O", 0.7929, 0.5426, 0.7999], ["O", 0.9977, 0.5064, 0.6258]]}, "structure_after_r2scan": {"lattice_angstrom": [[9.228, 5.328, 0.0], [-9.228, 5.328, 0.0], [0.0, 0.0, 46.254]], "sites_fractional": [["Si", 0.9985, 0.4983, 0.5904], ["Si", 0.1698, 0.832, 0.5916], ["Si", 0.0004, 0.0032, 0.5918], ["Si", 0.1588, 0.324, 0.5935], ["Si", 0.3305, 0.6692, 0.5915], ["Si", 0.3328, 0.1663, 0.5929], ["Si", 0.4983, 0.5007, 0.5945], ["Si", 0.6653, 0.8342, 0.5912], ["Si", 0.5074, 0.9992, 0.5924], ["Si", 0.6642, 0.3324, 0.5934], ["Si", 0.8339, 0.6654, 0.5915], ["Si", 0.8323, 0.1698, 0.5915], ["C", 0.1643, 0.6652, 0.5775], ["C", 0.3374, 0.0002, 0.5799], ["C", 0.1674, 0.1656, 0.5782], ["C", 0.3292, 0.4978, 0.5817], ["C", 0.4987, 0.8312, 0.5776], ["C", 0.4991, 0.3356, 0.5798], ["C", 0.6656, 0.6658, 0.5799], ["C", 0.8328, 0.0006, 0.5784], ["C", 0.6656, 0.168, 0.5784], ["C", 0.8313, 0.4984, 0.5787], ["C", 0.0019, 0.8348, 0.58], ["C", 0.0004, 0.3333, 0.5781], ["Si", 0.1663, 0.6663, 0.5374], ["Si", 0.3347, 0.0003, 0.5384], ["Si", 0.1668, 0.1667, 0.5379], ["Si", 0.3322, 0.4989, 0.5389], ["Si", 0.4997, 0.8333, 0.5375], ["Si", 0.4999, 0.3341, 0.5387], ["Si", 0.666, 0.6659, 0.5384], ["Si", 0.8333, 0.0003, 0.5379], ["Si", 0.6661, 0.1669, 0.538], ["Si", 0.8324, 0.499, 0.5379], ["Si", 0.0007, 0.8339, 0.5382], ["Si", 0.0003, 0.3331, 0.5378], ["C", 0.1667, 0.5, 0.5245], ["C", 0.3333, 0.8333, 0.5245], ["C", 0.1667, 1.0, 0.5245], ["C", 0.3333, 0.3333, 0.5245], ["C", 0.5, 0.6667, 0.5245], ["C", 0.5, 0.1667, 0.5245], ["C", 0.6667, 0.5, 0.5245], ["C", 0.8333, 0.8333, 0.5245], ["C", 0.6667, 1.0, 0.5245], ["C", 0.8333, 0.3333, 0.5245], ["C", 0.0, 0.6667, 0.5245], ["C", 0.0, 0.1667, 0.5245], ["Si", 0.1667, 0.5, 0.4836], ["Si", 0.3333, 0.8333, 0.4836], ["Si", 0.1667, 1.0, 0.4836], ["Si", 0.3333, 0.3333, 0.4836], ["Si", 0.5, 0.6667, 0.4836], ["Si", 0.5, 0.1667, 0.4836], ["Si", 0.6667, 0.5, 0.4836], ["Si", 0.8333, 0.8333, 0.4836], ["Si", 0.6667, 1.0, 0.4836], ["Si", 0.8333, 0.3333, 0.4836], ["Si", 0.0, 0.6667, 0.4836], ["Si", 0.0, 0.1667, 0.4836], ["C", 0.1667, 0.6667, 0.47], ["C", 0.3333, 0.0, 0.47], ["C", 0.1667, 0.1667, 0.47], ["C", 0.3333, 0.5, 0.47], ["C", 0.5, 0.8333, 0.47], ["C", 0.5, 0.3333, 0.47], ["C", 0.6667, 0.6667, 0.47], ["C", 0.8333, 0.0, 0.47], ["C", 0.6667, 0.1667, 0.47], ["C", 0.8333, 0.5, 0.47], ["C", 0.0, 0.8333, 0.47], ["C", 0.0, 0.3333, 0.47], ["Si", 0.1667, 0.6667, 0.4292], ["Si", 0.3333, 0.0, 0.4292], ["Si", 0.1667, 0.1667, 0.4292], ["Si", 0.3333, 0.5, 0.4292], ["Si", 0.5, 0.8333, 0.4292], ["Si", 0.5, 0.3333, 0.4292], ["Si", 0.6667, 0.6667, 0.4292], ["Si", 0.8333, 0.0, 0.4292], ["Si", 0.6667, 0.1667, 0.4292], ["Si", 0.8333, 0.5, 0.4292], ["Si", 0.0, 0.8333, 0.4292], ["Si", 0.0, 0.3333, 0.4292], ["C", 1.0, 0.5, 0.4157], ["C", 0.1667, 0.8333, 0.4157], ["C", 0.0, 0.0, 0.4157], ["C", 0.1667, 0.3333, 0.4157], ["C", 0.3333, 0.6667, 0.4157], ["C", 0.3333, 0.1667, 0.4157], ["C", 0.5, 0.5, 0.4157], ["C", 0.6667, 0.8333, 0.4157], ["C", 0.5, 1.0, 0.4157], ["C", 0.6667, 0.3333, 0.4157], ["C", 0.8333, 0.6667, 0.4157], ["C", 0.8333, 0.1667, 0.4157], ["Si", 1.0, 0.5, 0.3747], ["Si", 0.1667, 0.8333, 0.3747], ["Si", 0.0, 0.0, 0.3747], ["Si", 0.1667, 0.3333, 0.3747], ["Si", 0.3333, 0.6667, 0.3747], ["Si", 0.3333, 0.1667, 0.3747], ["Si", 0.5, 0.5, 0.3747], ["Si", 0.6667, 0.8333, 0.3747], ["Si", 0.5, 1.0, 0.3747], ["Si", 0.6667, 0.3333, 0.3747], ["Si", 0.8333, 0.6667, 0.3747], ["Si", 0.8333, 0.1667, 0.3747], ["C", 0.1667, 0.6667, 0.3611], ["C", 0.3333, 0.0, 0.3611], ["C", 0.1667, 0.1667, 0.3611], ["C", 0.3333, 0.5, 0.3611], ["C", 0.5, 0.8333, 0.3611], ["C", 0.5, 0.3333, 0.3611], ["C", 0.6667, 0.6667, 0.3611], ["C", 0.8333, 0.0, 0.3611], ["C", 0.6667, 0.1667, 0.3611], ["C", 0.8333, 0.5, 0.3611], ["C", 0.0, 0.8333, 0.3611], ["C", 0.0, 0.3333, 0.3611], ["H", 0.1667, 0.6667, 0.338], ["H", 0.3333, 0.0, 0.338], ["H", 0.1667, 0.1667, 0.338], ["H", 0.3333, 0.5, 0.338], ["H", 0.5, 0.8333, 0.338], ["H", 0.5, 0.3333, 0.338], ["H", 0.6667, 0.6667, 0.338], ["H", 0.8333, 0.0, 0.338], ["H", 0.6667, 0.1667, 0.338], ["H", 0.8333, 0.5, 0.338], ["H", 0.0, 0.8333, 0.338], ["H", 0.0, 0.3333, 0.338], ["Si", 0.0016, 0.5031, 0.002], ["Si", 0.1708, 0.8354, 0.0011], ["Si", 0.9982, 0.9953, 0.9998], ["Si", 0.1716, 0.333, 0.0005], ["Si", 0.3316, 0.6654, 0.0016], ["Si", 0.3312, 0.1594, 0.9984], ["Si", 0.4978, 0.4962, 0.0002], ["Si", 0.6641, 0.8335, 0.9994], ["Si", 0.5005, 0.0044, 0.0013], ["Si", 0.67, 0.3331, 0.999], ["Si", 0.8374, 0.6709, 0.0003], ["Si", 0.8321, 0.1708, 0.9985], ["C", 0.1678, 0.6672, 0.0149], ["C", 0.3336, 0.9992, 0.0151], ["C", 0.1653, 0.1638, 0.0126], ["C", 0.3347, 0.5009, 0.0144], ["C", 0.4987, 0.8333, 0.0131], ["C", 0.5002, 0.3307, 0.0121], ["C", 0.666, 0.666, 0.0125], ["C", 0.8325, 0.0015, 0.0121], ["C", 0.6684, 0.1682, 0.0146], ["C", 0.8332, 0.5019, 0.0135], ["C", 0.003, 0.8338, 0.0144], ["C", 0.0028, 0.3339, 0.0126], ["Si", 0.1669, 0.667, 0.0551], ["Si", 0.3332, 0.0, 0.0549], ["Si", 0.1661, 0.1655, 0.0539], ["Si", 0.3335, 0.5003, 0.0548], ["Si", 0.4996, 0.8333, 0.0543], ["Si", 0.5001, 0.3322, 0.0536], ["Si", 0.6663, 0.6663, 0.054], ["Si", 0.833, 0.0007, 0.0537], ["Si", 0.6669, 0.167, 0.0546], ["Si", 0.8326, 0.5003, 0.0544], ["Si", 0.0009, 0.8336, 0.0547], ["Si", 0.0003, 0.3327, 0.0541], ["C", 0.1667, 0.5, 0.0679], ["C", 0.3333, 0.8333, 0.0679], ["C", 0.1667, 1.0, 0.0679], ["C", 0.3333, 0.3333, 0.0679], ["C", 0.5, 0.6667, 0.0679], ["C", 0.5, 0.1667, 0.0679], ["C", 0.6667, 0.5, 0.0679], ["C", 0.8333, 0.8333, 0.0679], ["C", 0.6667, 1.0, 0.0679], ["C", 0.8333, 0.3333, 0.0679], ["C", 0.0, 0.6667, 0.0679], ["C", 0.0, 0.1667, 0.0679], ["Si", 0.1667, 0.5, 0.1089], ["Si", 0.3333, 0.8333, 0.1089], ["Si", 0.1667, 1.0, 0.1089], ["Si", 0.3333, 0.3333, 0.1089], ["Si", 0.5, 0.6667, 0.1089], ["Si", 0.5, 0.1667, 0.1089], ["Si", 0.6667, 0.5, 0.1089], ["Si", 0.8333, 0.8333, 0.1089], ["Si", 0.6667, 1.0, 0.1089], ["Si", 0.8333, 0.3333, 0.1089], ["Si", 0.0, 0.6667, 0.1089], ["Si", 0.0, 0.1667, 0.1089], ["C", 0.1667, 0.6667, 0.1225], ["C", 0.3333, 0.0, 0.1225], ["C", 0.1667, 0.1667, 0.1225], ["C", 0.3333, 0.5, 0.1225], ["C", 0.5, 0.8333, 0.1225], ["C", 0.5, 0.3333, 0.1225], ["C", 0.6667, 0.6667, 0.1225], ["C", 0.8333, 0.0, 0.1225], ["C", 0.6667, 0.1667, 0.1225], ["C", 0.8333, 0.5, 0.1225], ["C", 0.0, 0.8333, 0.1225], ["C", 0.0, 0.3333, 0.1225], ["Si", 0.1667, 0.6667, 0.1633], ["Si", 0.3333, 0.0, 0.1633], ["Si", 0.1667, 0.1667, 0.1633], ["Si", 0.3333, 0.5, 0.1633], ["Si", 0.5, 0.8333, 0.1633], ["Si", 0.5, 0.3333, 0.1633], ["Si", 0.6667, 0.6667, 0.1633], ["Si", 0.8333, 0.0, 0.1633], ["Si", 0.6667, 0.1667, 0.1633], ["Si", 0.8333, 0.5, 0.1633], ["Si", 0.0, 0.8333, 0.1633], ["Si", 0.0, 0.3333, 0.1633], ["C", 1.0, 0.5, 0.1768], ["C", 0.1667, 0.8333, 0.1768], ["C", 0.0, 0.0, 0.1768], ["C", 0.1667, 0.3333, 0.1768], ["C", 0.3333, 0.6667, 0.1768], ["C", 0.3333, 0.1667, 0.1768], ["C", 0.5, 0.5, 0.1768], ["C", 0.6667, 0.8333, 0.1768], ["C", 0.5, 1.0, 0.1768], ["C", 0.6667, 0.3333, 0.1768], ["C", 0.8333, 0.6667, 0.1768], ["C", 0.8333, 0.1667, 0.1768], ["Si", 1.0, 0.5, 0.2177], ["Si", 0.1667, 0.8333, 0.2177], ["Si", 0.0, 0.0, 0.2177], ["Si", 0.1667, 0.3333, 0.2177], ["Si", 0.3333, 0.6667, 0.2177], ["Si", 0.3333, 0.1667, 0.2177], ["Si", 0.5, 0.5, 0.2177], ["Si", 0.6667, 0.8333, 0.2177], ["Si", 0.5, 1.0, 0.2177], ["Si", 0.6667, 0.3333, 0.2177], ["Si", 0.8333, 0.6667, 0.2177], ["Si", 0.8333, 0.1667, 0.2177], ["C", 0.1667, 0.6667, 0.2314], ["C", 0.3333, 0.0, 0.2314], ["C", 0.1667, 0.1667, 0.2314], ["C", 0.3333, 0.5, 0.2314], ["C", 0.5, 0.8333, 0.2314], ["C", 0.5, 0.3333, 0.2314], ["C", 0.6667, 0.6667, 0.2314], ["C", 0.8333, 0.0, 0.2314], ["C", 0.6667, 0.1667, 0.2314], ["C", 0.8333, 0.5, 0.2314], ["C", 0.0, 0.8333, 0.2314], ["C", 0.0, 0.3333, 0.2314], ["H", 0.1667, 0.6667, 0.2545], ["H", 0.3333, 0.0, 0.2545], ["H", 0.1667, 0.1667, 0.2545], ["H", 0.3333, 0.5, 0.2545], ["H", 0.5, 0.8333, 0.2545], ["H", 0.5, 0.3333, 0.2545], ["H", 0.6667, 0.6667, 0.2545], ["H", 0.8333, 0.0, 0.2545], ["H", 0.6667, 0.1667, 0.2545], ["H", 0.8333, 0.5, 0.2545], ["H", 0.0, 0.8333, 0.2545], ["H", 0.0, 0.3333, 0.2545], ["Be", 0.4893, 0.4594, 0.7546], ["Be", 0.0452, 0.5304, 0.907], ["O", 0.8508, 0.6988, 0.9649], ["O", 0.5928, 0.4529, 0.8232], ["B", 0.7167, 0.0129, 0.8296], ["Be", 0.6582, 0.2617, 0.6562], ["O", 0.5606, 0.1194, 0.753], ["O", 0.3634, 0.121, 0.7168], ["O", 0.1611, 0.5695, 0.7578], ["B", 0.2245, 0.8096, 0.69], ["O", 0.3299, 0.5121, 0.9278], ["Be", 0.6962, 0.8653, 0.7313], ["O", 0.8178, 0.8927, 0.706], ["O", 0.1099, 0.0304, 0.7283], ["O", 0.3301, 0.4697, 0.8261], ["O", 0.3284, 0.1658, 0.6275], ["Be", 0.3424, 0.0073, 0.9507], ["B", 0.0281, 0.4707, 0.7489], ["Be", 0.6504, 0.1694, 0.7819], ["O", 0.5084, 0.6143, 0.6777], ["O", 0.8322, 0.1791, 0.6257], ["O", 0.1695, 0.6963, 0.7094], ["O", 0.1858, 0.629, 0.923], ["B", 0.09, 0.1556, 0.7314], ["B", 0.4755, 0.9759, 0.8504], ["O", 0.5374, 0.991, 0.6281], ["B", 0.8406, 0.781, 0.699], ["Be", 0.2234, 0.2996, 0.8288], ["O", 0.7417, 0.911, 0.8173], ["O", 0.114, 0.8129, 0.8601], ["O", 0.5011, 0.0264, 0.9665], ["O", 0.3831, 0.36, 0.6708], ["O", 0.7065, 0.4355, 0.895], ["Be", 0.827, 0.3744, 0.7017], ["Be", 0.4023, 0.2418, 0.6538], ["Be", 0.5113, 0.8348, 0.8906], ["Be", 0.4443, 0.4209, 0.812], ["O", 0.8968, 0.4025, 0.9187], ["O", 0.698, 0.9972, 0.6661], ["Be", 0.1442, 0.6718, 0.9552], ["Be", 0.9648, 0.6865, 0.8654], ["B", 0.6285, 0.9442, 0.6402], ["B", 0.5045, 0.6138, 0.7081], ["Be", 0.8288, 0.9869, 0.6785], ["B", 0.2775, 0.7787, 0.6397], ["O", 0.3538, 0.9692, 0.8396], ["O", 0.668, 0.5291, 0.7539], ["O", 0.9401, 0.6013, 0.6658], ["O", 0.4302, 0.6962, 0.8712], ["B", 0.096, 0.5589, 0.6997], ["O", 0.9757, 0.9616, 0.9647], ["O", 0.8378, 0.6645, 0.6265], ["B", 0.3375, 0.4394, 0.9527], ["B", 0.9049, 0.2855, 0.7872], ["O", 0.1501, 0.8726, 0.8105], ["O", 0.2655, 0.8161, 0.7725], ["O", 0.8702, 0.7786, 0.6704], ["B", 0.2409, 0.9107, 0.788], ["Be", 0.4288, 0.1481, 0.7499], ["O", 0.5524, 0.7309, 0.7242], ["O", 0.7288, 0.4201, 0.7155], ["O", 0.4694, 0.4848, 0.9647], ["B", 0.0074, 0.5321, 0.6531], ["O", 0.3261, 0.6961, 0.6268], ["O", 0.7654, 0.7226, 0.799], ["O", 0.5889, 0.8254, 0.9155], ["O", 0.3595, 0.9882, 0.9179], ["O", 0.9629, 0.5597, 0.8829], ["B", 0.2497, 0.6801, 0.7759], ["B", 0.0322, 0.1516, 0.6409], ["O", 0.4983, 0.5122, 0.6304], ["O", 0.9179, 0.3819, 0.766], ["O", 0.6224, 0.1368, 0.9179], ["O", 0.3201, 0.1292, 0.9645], ["B", 0.4653, 0.1169, 0.6966], ["O", 0.8263, 0.6781, 0.7182], ["O", 0.3088, 0.811, 0.6684], ["B", 0.4794, 0.6115, 0.8755], ["O", 0.6581, 0.3309, 0.6283], ["O", 0.528, 0.0404, 0.7048], ["O", 0.0053, 0.5175, 0.9664], ["O", 0.8049, 0.8253, 0.9283], ["O", 0.0948, 0.5121, 0.6724], ["Be", 0.6437, 0.1568, 0.9509], ["O", 0.1869, 0.8202, 0.6271], ["B", 0.7392, 0.5378, 0.7279], ["O", 0.0817, 0.2138, 0.8431], ["O", 0.2058, 0.349, 0.9652], ["Be", 0.8266, 0.063, 0.7584], ["B", 0.4926, 0.0448, 0.908], ["Be", 0.6855, 0.5407, 0.8769], ["B", 0.3612, 0.5498, 0.8006], ["B", 0.9679, 0.2171, 0.8326], ["O", 0.4212, 0.2828, 0.7629], ["O", 0.9628, 0.1359, 0.6674], ["O", 0.4472, 0.4778, 0.7218], ["O", 0.3084, 0.0539, 0.7769], ["O", 0.1269, 0.286, 0.6287], ["O", 0.1867, 0.8276, 0.9656], ["O", 0.5757, 0.9848, 0.8306], ["O", 0.6262, 0.2638, 0.8022], ["Be", 0.3277, 0.3545, 0.703], ["B", 0.4633, 0.4993, 0.6589], ["O", 0.8269, 0.1346, 0.8416], ["O", 0.6555, 0.8459, 0.6264], ["O", 0.9954, 0.3176, 0.8096], ["O", 0.5358, 0.5338, 0.8776], ["O", 0.1859, 0.9128, 0.6944], ["Be", 0.8594, 0.3655, 0.9524], ["B", 0.2029, 0.8829, 0.839], ["Be", 0.831, 0.1743, 0.6587], ["O", 0.8218, 0.1969, 0.9636], ["O", 0.4984, 0.1925, 0.672], ["O", 0.7048, 0.0257, 0.7326], ["O", 0.328, 0.6563, 0.796], ["B", 0.8821, 0.8298, 0.9526], ["B", 0.2815, 0.5997, 0.9373], ["B", 0.341, 0.1959, 0.7855], ["O", 0.8098, 0.6515, 0.8567], ["O", 0.5027, 0.9686, 0.8794], ["B", 0.5996, 0.058, 0.7305], ["O", 0.3141, 0.2448, 0.8099], ["O", 0.9876, 0.1489, 0.7491], ["O", 0.6514, 0.8312, 0.9645], ["O", 0.1829, 0.2708, 0.7158], ["B", 0.21, 0.0185, 0.7135], ["O", 0.7892, 0.2812, 0.675], ["O", 0.9955, 0.4545, 0.7189], ["B", 0.6744, 0.4008, 0.8091], ["B", 0.8365, 0.4544, 0.8985], ["Be", 0.7573, 0.6193, 0.8258], ["O", 0.4431, 0.5153, 0.783], ["B", 0.8835, 0.6806, 0.6536], ["O", 0.3039, 0.6574, 0.9652], ["B", 0.6807, 0.8289, 0.9354], ["Be", 0.764, 0.6049, 0.78], ["O", 0.7637, 0.8925, 0.7659], ["O", 0.0027, 0.0241, 0.6272], ["B", 0.7549, 0.8443, 0.7934], ["O", 0.6959, 0.3297, 0.964], ["O", 0.7851, 0.1492, 0.7833], ["O", 0.8075, 0.5224, 0.8022], ["O", 0.0032, 0.4978, 0.6256]]}, "definitions": "The barrier for holes is the channel's valence edge less the insulator's, and that for electrons is the insulator's conduction edge less the channel's. By our own rule, the glass's valence edge passes over one filled level for every 20 anions, which in oxides usually puts it 0.2 to 0.7 eV under the highest, and with nitrogen can put it further. Its conduction edge passes over up to as many empty levels that are spread over fewer than ten atoms.", "run_times": ["r²SCAN and HSE06 on the channel's crystal (8 atoms): 8 s on 16 vCPUs (Intel Xeon).", "melt, quench and vibrations of the glass with PET-MAD, 6 runs (138 atoms): 2,445 to 4,229 s each on 4 vCPUs (AMD EPYC).", "r²SCAN relaxation of the glass in the DFT code, 6 runs (138 atoms): 174 to 626 s each on 16 vCPUs (Intel Xeon).", "levels of the glass in the DFT code, once with HSE06 and twice with dielectric-dependent PBE0, 6 runs (138 atoms): 273 to 420 s each on 16 vCPUs (Intel Xeon).", "melt and quench of the insulator on the channel with PET-MAD, 10 runs (311 atoms): 763 to 2,041 s each on 16 vCPUs (AMD EPYC, Intel Xeon).", "r²SCAN relaxation of the stack in the DFT code, 10 runs (407 atoms): 198 to 306 s each on 16 vCPUs (Intel Xeon)."]}